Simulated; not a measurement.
{"formula": "NbF5", "space_group": "C2/m", "property": "relaxed structure and ground state", "method": {"name": "vdW-DF2", "program": "VASP 6.6.1", "in_general": "The crystal is relaxed with density functional theory in VASP, a plane-wave PAW code, using vdW-DF2, a nonlocal van der Waals functional, with spin. DFT starts from a learned potential's guess (PET-MAD or PET-OMat) where that lies near the starting structure, and from the starting structure too where the guess goes far. A few collinear magnetic orders are tried wherever a moment survives, and the relaxation keeps the starting symmetry unless such an order lowers it. All this is at 0 K, for perfectly ordered crystals, without zero-point energy, spin–orbit coupling or a Hubbard U. VASP gives the energies, forces and stresses, and our own optimiser moves the atoms and the cell, with the stress corrected for the finite cutoff."}, "values": {"volume_Å3_per_atom": 14.85, "density_g_per_cm3": 3.5, "formation_energy_eV_per_atom": -3.35, "band_gap_eV": 4.67, "least_direct_gap_eV": 4.7, "magnetic_order": "none"}, "structure": {"cell": {"a": 9.666, "b": 14.604, "c": 5.092, "beta": 97.43}, "sites": [["Nb", "4g", 0, 0.2043, 0], ["Nb", "4i", 0.2621, 0, 0.7403], ["F", "4i", 0.1313, 0, 0.4303], ["F", "4i", 0.3467, 0, 0.0999], ["F", "8j", 0.1106, 0.1869, 0.3322], ["F", "8j", 0.1202, 0.2891, 0.8729], ["F", "8j", 0.1233, 0.0962, 0.8781], ["F", "8j", 0.1296, 0.4034, 0.3603]], "relaxed_in": "vdW-DF2", "starting_structure": "a calculated one from the Materials Project", "before_relaxation": {"space_group": "C2/m", "cell": {"a": 9.51, "b": 14.378, "c": 4.941, "beta": 98.57}, "sites": [["Nb", "4g", 0, 0.2051, 0], ["Nb", "4i", 0.2626, 0, 0.7419], ["F", "4i", 0.1276, 0, 0.4227], ["F", "4i", 0.3468, 0, 0.1153], ["F", "8j", 0.1129, 0.1861, 0.3434], ["F", "8j", 0.122, 0.2904, 0.873], ["F", "8j", 0.1235, 0.0963, 0.8799], ["F", "8j", 0.1273, 0.4021, 0.3538]]}}, "notes_on_the_results": {"notes": ["Relaxed NbF₅: space group C2/m, 24 atoms in the primitive cell, 14.85 Å³ per atom, 3.50 g/cm³", "Neighbours: Nb1 and Nb2 have 6 F at 1.87 to 2.12 Å [NbF₆ octahedron, uneven bonds, angles 83 to 98°]. F1, F2, F3, F4 and F6 have 1 Nb at 1.87 to 1.91 Å. F5 has 2 Nb at 2.12 Å (173° apart).", "The strongest bonds, judged by their lengths, form separate Nb₄F₂₀ groups, and the shortest contact between those is F–F at 2.72 Å.", "Formation energy: −3.350 eV per atom, from bcc Nb (space group Im-3m) and F₂ molecules.", "Magnetism: no moments survive from a start with parallel spins.", "Band gap (vdW-DF2): 4.67 eV, indirect, from Γ to the zone-boundary point k = (0, 1, 0). The least direct gap is 4.70 eV, at a point near k = (0.2, 1, 0.25). Here k is in the reciprocal axes of the conventional cell."]}, "run_times": {"this_calculation": ["VASP, vdW-DF2 single point (24 atoms, 16 k-points, spin-polarised, light settings): 2.9 min on 32 vCPUs (Intel Xeon).", "The learned potential PET-OMat, finite-difference Hessian to precondition DFT's relaxation, 2 runs (24 atoms): 11 to 12 s each on 4 vCPUs (AMD EPYC).", "VASP, vdW-DF2 relaxation, 2 runs (24 atoms): 11 min (54 k-points, 3 steps) and 11 min (16 k-points, 6 steps) on 32 vCPUs (Intel Xeon).", "VASP, vdW-DF2 single point with band energies (24 atoms, 36 k-points, bands at 149 k-points): 8.9 min on 32 vCPUs (AMD EPYC).", "Together these used 18 vCPU-hours."]}}